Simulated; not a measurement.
{"material": "amorphous Sn₇₈Si₂₂ oxide", "nominal_atomic_percent": {"O": 66.67, "Si": 7.33, "Sn": 26.0}, "how_its_cells_were_made": "The learned potential PET-MAD-S 1.6 cooled 6 melts of about 100 atoms (starting temperature 3100 to 3900 K) at 69 to 86 K/ps, with its pressure corrected to DFT's, to 45% of their starting temperature, and then to 300 K in a few ps. VASP, in r²SCAN+rVV10 without spin, then relaxed each glass's atoms and volume at 0 K. Springs kept the hot anions from pairing. So fast a quench leaves more disorder than a real glass has, and the composition may really crystallise or unmix.", "cell": "Number 5 of 6. One cell's values scatter about the glass's.", "atoms_in_the_cell": {"O": 68, "Si": 8, "Sn": 26}, "structure": {"method": "A learned potential's quench, last relaxed in r²SCAN+rVV10 by our DFT code.", "cubic_cell_side_angstrom": 11.024, "positions_angstrom": {"O": [[10.57, 6.99, 9.04], [3.44, 5.89, 3.01], [9.1, 2.71, 5.33], [9.34, 5.21, 0.34], [5.3, 4.31, 2.09], [3.78, 3.08, 3.89], [0.12, 2.09, 1.38], [6.75, 4.83, 10.55], [10.19, 8.74, 4.32], [2.67, 7.06, 9.71], [5.01, 6.18, 8.64], [5.27, 7.76, 2.07], [6.53, 9.72, 5.56], [8.25, 1.14, 1.58], [8.62, 2.95, 10.64], [10.54, 7.22, 2.02], [9.02, 8.64, 10.97], [9.38, 5.68, 4.06], [6.88, 5.01, 3.84], [5.54, 1.97, 0.32], [4.22, 10.51, 8.48], [10.39, 9.54, 8.46], [10.77, 6.55, 6.52], [5.89, 7.86, 10.4], [4.77, 6.21, 5.49], [2.14, 6.66, 7.11], [9.12, 0.6, 9.96], [7.7, 9.92, 8.45], [3.4, 0.79, 1.32], [0.71, 8.66, 0.12], [2.37, 1.64, 7.23], [5.66, 8.4, 7.62], [10.79, 1.47, 7.49], [7.98, 5.25, 6.24], [1.94, 9.16, 9.11], [9.11, 10.59, 6.34], [0.9, 5.48, 11.0], [1.3, 5.06, 5.02], [1.46, 7.6, 3.75], [8.84, 8.19, 6.77], [5.64, 1.29, 3.17], [9.06, 0.24, 3.99], [2.96, 1.52, 9.77], [10.27, 10.43, 1.68], [2.14, 9.82, 2.9], [6.11, 0.84, 9.27], [7.37, 7.43, 4.71], [0.79, 0.53, 4.61], [3.87, 8.77, 4.65], [0.75, 4.29, 7.46], [3.15, 4.44, 8.97], [1.58, 9.71, 6.7], [5.63, 3.5, 5.66], [7.59, 6.83, 1.39], [0.88, 0.25, 10.16], [6.33, 10.44, 0.39], [7.9, 9.61, 2.61], [4.13, 5.56, 0.06], [9.08, 4.64, 8.84], [0.76, 4.69, 2.38], [0.38, 2.96, 9.86], [7.91, 2.44, 8.1], [3.84, 0.23, 5.64], [2.51, 7.47, 1.12], [2.76, 3.33, 1.03], [3.48, 9.55, 0.02], [6.37, 1.2, 6.32], [7.59, 6.85, 8.78]], "Si": [[3.71, 5.82, 9.5], [7.93, 5.86, 4.66], [6.08, 7.37, 8.87], [8.84, 10.98, 2.42], [2.4, 8.42, 10.65], [1.09, 5.54, 6.52], [8.26, 4.52, 10.26], [9.0, 9.57, 7.61]], "Sn": [[4.94, 1.67, 4.95], [1.91, 3.07, 8.47], [5.5, 7.99, 5.61], [6.98, 8.66, 0.96], [6.06, 10.68, 7.6], [0.2, 6.05, 3.71], [4.89, 4.8, 4.12], [9.69, 2.29, 8.88], [10.38, 7.02, 0.04], [7.46, 3.08, 6.33], [7.35, 1.21, 10.85], [2.31, 10.3, 4.9], [8.37, 9.3, 4.76], [4.56, 0.19, 10.55], [1.78, 1.54, 0.44], [10.21, 1.1, 5.57], [0.28, 8.97, 2.69], [2.49, 5.33, 1.31], [10.86, 3.9, 0.72], [9.09, 6.31, 7.66], [3.4, 7.96, 2.87], [0.9, 8.05, 7.81], [5.91, 5.89, 1.02], [2.26, 11.0, 8.31], [10.33, 10.12, 10.51], [4.5, 2.43, 1.96]]}}, "density": {"method": "The volume that VASP's r²SCAN+rVV10 gave after the learned potential's quench.", "known_error": "It was 4% from the measured density (root mean square) in 45 oxide glasses and dense films.", "g_per_cm3": 5.45}, "thermal_conductivity": {"method": "Calculated by the harmonic theory of Allen and Feldman, in r²SCAN+rVV10 without spin, by our plane-wave PAW DFT code. That relaxed the cell's atoms again at its volume, to 0.003 eV/Å, and found its force constants by perturbation theory, at 500 eV and Γ. They were interpolated to 4×4×4 wavevectors, with the long-ranged forces of the Born charges. A mode's diffusivity sums its couplings to the others by the heat flux, and we gave that sum's delta function a Gaussian's standard deviation of 1.2 meV, which is four spacings of the lower half of the modes. The modes have Bose–Einstein statistics, and the structure is frozen at every temperature. Anharmonicity, the long free paths of sound waves, any electrons' heat and a film's interfaces are left out.", "known_error": "It usually reads low, and it failed its check on films. For about 55 bulk oxide glasses at room temperature, it gave a median 0.8 of the measured value, and 0.65 to 1.1 for eight in ten. About a quarter of those were measured as diffusivities, which we multiplied by our own heat capacities. For 19 oxide and nitride films the median was 0.8 too, but that range was 0.5 to 1.6, and it predicted the changes between one laboratory's films no better than assuming none. In–Zn and In–Ga–Zn oxides read 0.45 to 0.75, and no oxide of Hf or Zr could be checked. Other temperatures are nearly unchecked, and the cold values can be much lower still, as Si₃N₄'s was at 100 K.", "at_300_k_w_per_m_k": 0.646, "along_x_y_and_z_at_300_k_w_per_m_k": [0.664, 0.671, 0.602], "by_temperature_w_per_m_k": {"100 K": 0.364, "150 K": 0.478, "200 K": 0.555, "250 K": 0.608, "300 K": 0.646, "400 K": 0.693, "500 K": 0.719, "600 K": 0.735}}, "dielectric_response": {"method": "Perturbation theory in r²SCAN+rVV10 by our DFT code, on a shifted 2×2×2 mesh, with the ions' part from the harmonic modes at Γ. One soft mode can dominate that part in a cell.", "known_error": "These weren't themselves checked against measurements. In 356 oxide cells both constants were a median 2% above those of a method in VASP, whose static constant erred by about 25% against measured oxides. That one was 1.6 to 1.8 times too high for five of nine films with much La or Zr, and only 0.4 to 0.6 of the four highest measured constants, those of Nb₂O₅, SrTa₂O₆, LaLuO₃ and a bismuth borate.", "electronic_dielectric_constant": 3.71, "static_dielectric_constant": 12.1, "mean_born_charges_e": {"O": -1.92, "Si": 3.37, "Sn": 4.0}}, "run_times": ["r²SCAN+rVV10 relaxation, perturbation theory with a field and Allen–Feldman sums in our DFT code (102 atoms): 597 s on 16 vCPUs (AMD EPYC)."]}